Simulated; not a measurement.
{"formula": "YCuSnSe3", "space_group": "P2_1/m", "property": "Bader charges", "method": {"name": "r²SCAN, with Bader's analysis of the density", "program": "our DFT code", "known_error": "In our tests on over 100 crystals, our DFT code's and VASP's mean charges of an element differed by 0.01 e in the median, and by about 0.3 e at most, in perchlorates, where our DFT code's match a calculation with all the electrons."}, "notes": ["Sites are numbered by element in the order of the structure's list, and are given only where an element's atoms differ by 0.05 e or more.", "A Bader charge is not an oxidation state: in a salt it's usually smaller, and in an alloy it also counts how the atoms share the space.", "Our own script averages the atoms' charges, and gives any maximum of the density on a bond between two like atoms of a non-metal or metalloid to those atoms.", "The values leave out spin–orbit coupling.", "The remaining notes are on the crystal's structure and ground state.", "r²SCAN puts Cu's and Ag's filled d levels too high, so such a compound's gap is typically 0.6 to 1.1 eV too narrow, and can close."], "caution": "The crystal's structure or ground state is in some doubt; see the notes after the results.", "values": {"mean_charges_e": {"Y": 1.93, "Cu": 0.31, "Sn": 1.04, "Se": -1.1}, "charges_of_unlike_sites_e": {"Se1": -1.24, "Se2": -0.93, "Se3": -1.11}, "mean_basin_volumes_Å3": {"Y": 15.1, "Cu": 13.5, "Sn": 23.6, "Se": 31.8}}, "structure": {"cell": {"a": 8.479, "b": 4.022, "c": 8.912, "beta": 103.37}, "sites": [["Y", "2e", 0.1727, 0.25, 0.1702], ["Cu", "2e", 0.578, 0.25, 0.5773], ["Sn", "2e", 0.684, 0.25, 0.2372], ["Se", "2e", 0.0693, 0.25, 0.8363], ["Se", "2e", 0.2763, 0.25, 0.4945], ["Se", "2e", 0.5992, 0.25, 0.8618]], "relaxed_in": "r²SCAN", "starting_structure": "a calculated one from the Open Quantum Materials Database"}, "ground_state": {"method": "r²SCAN", "program": "our DFT code", "energy_above_hull_meV_per_atom": 57, "magnetic_order": "none"}, "notes_on_the_results": {"notes": ["The remaining notes are on the crystal's structure and ground state.", "The crystal's relaxation moved far from the starting structure."]}, "run_times": {"this_property": ["Our DFT code, r²SCAN single point with Bader charges (12 atoms, 144 k-points): 71 s on 4 vCPUs (Intel Xeon)."]}}